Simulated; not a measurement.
{"formula": "NdVO4", "space_group": "I4_1/amd", "property": "large polarons", "method": {"name": "r²SCAN, by Fröhlich's model and Feynman's solution of it, from the band masses, the Born charges and the vibrations at Γ", "program": "our DFT code", "known_error": "In our tests on six simple semiconductors and halides, the electrons' coupling lay within 20% of the value that follows from measurements in five (listed by Devreese, arXiv:cond-mat/0004497) and was half of it in CuCl (whose measured phonon we took from memory), and holes, edges of d or f bands and compounds of Pb, Bi or Po weren't tested; none of those tests used our PAW files with 4f in the core."}, "notes": ["With 4f held in the core, the band edges are those of the other electrons, and the real crystal may have a 4f level between them.", "Masses are in electron masses, at the polar phonons' energy from each band edge, and α is the Fröhlich coupling. The model leaves out short-range forces, which can trap a carrier whatever its α.", "The remaining notes are on the crystal's structure and ground state.", "Nd is calculated as trivalent, with its 4f electrons held in the core, so their moment and levels are left out. Its PAW file is pslibrary's, regenerated with an added f projector that was set by agreement with VASP.", "The gap in r²SCAN is usually too narrow, but the 4f levels that are left out, above all Pr's and Tb's, can really lie inside a wide gap, and make the real one narrower still."], "caution": "Some of these results are doubtful; see the notes after them.", "values": {"electron_frohlich_coupling": 2.68, "electron_polaron_binding_meV": 168, "electron_polaron_mass_m_e": 1.9, "hole_frohlich_coupling": 6.13, "hole_polaron_binding_meV": null, "hole_polaron_mass_m_e": null, "mean_longitudinal_polar_phonon_meV": 61}, "structure": {"origin_choice": 2, "cell": {"a": 7.362, "c": 6.437}, "sites": [["Nd", "4a", 0, 0.75, 0.125], ["V", "4b", 0, 0.25, 0.375], ["O", "16h", 0, 0.0707, 0.2062]], "relaxed_in": "r²SCAN", "starting_structure": "a measured one from the Crystallography Open Database"}, "ground_state": {"method": "r²SCAN", "program": "our DFT code", "energy_above_hull_meV_per_atom": 0, "magnetic_order_without_4f_moments": "none"}, "notes_on_the_results": {"notes": ["ε∞ is 3.91 and ε₀ is 10.6, and 1/ε∞ − 1/ε₀, as a mean over directions, is 0.161. The longitudinal polar modes that screen most lie between 26 and 117 meV. One mean stands for them only roughly.", "Electrons, at Γ: the conductivity mass is 1.1, and α uses ⟨√m⟩² = 1.1. Summed over the polar modes, α is 2.68, and with a mean phonon of 60 meV the length √(ħ/2mω) is 7.5 Å. The polaron is bound by 168 meV, and its mass is 1.9.", "Holes, at Γ: the conductivity mass is 5.1, and α uses ⟨√m⟩² = 6.1. Summed over the polar modes, α is 6.13, and with a mean phonon of 61 meV the length √(ħ/2mω) is 3.2 Å. The polaron is bound by 423 meV, and its mass is 200. With the band's anisotropy, the coupling is taken to add to the polaron's mass as α = 8.34 would in a round band. By direction and band, the masses run from about 3.1 to 22 or more, so one mass stands for them only roughly. The polaron's binding and mass count as no value, since so strongly coupled a carrier may well trap itself and hop, which a large polaron's model doesn't describe.", "The remaining notes are on the crystal's structure and ground state.", "An estimate puts this formula's other structure higher. It rests on a stored DFT result in our DFT code's r²SCAN+rVV10, shifted by a fit to the scale of our DFT code's r²SCAN. Only the shift depends on a structure that a learned potential relaxed."]}, "run_times": {"this_property": ["Our DFT code, r²SCAN DFPT Γ-point phonons, permittivity and Born charges with their ground state (12 atoms, 45 k-points): 43 s on 16 vCPUs (AMD EPYC).", "Our DFT code, r²SCAN single point with band energies (12 atoms, 45 k-points, bands at 49 k-points): 16 s on 4 vCPUs (Intel Xeon).", "Together these used 13 vCPU-minutes."]}}